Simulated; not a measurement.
{"material": "amorphous Ge₂₀Sb₁₅Te₃₇Se₂₈", "nominal_atomic_percent": {"Ge": 20.0, "Sb": 15.0, "Se": 28.0, "Te": 37.0}, "how_its_cells_were_made": "A learned potential (a NEP) cooled 6 melts of about 100 atoms (starting temperature 1200 K) at 0.7 K/ps, under 0.3 GPa, and another, PET-MAD, annealed them. VASP, in r²SCAN+rVV10 without spin, then relaxed each glass's atoms and volume at 0 K. The melts were cooled under a load, which was chosen to bring six trial glasses near their measured densities. So fast a quench leaves more disorder than a real glass has, and the composition may really crystallise or unmix.", "cell": "Number 5 of 6. One cell's values scatter about the glass's.", "atoms_in_the_cell": {"Ge": 20, "Sb": 14, "Se": 28, "Te": 36}, "structure": {"method": "A learned potential's quench, last relaxed in r²SCAN+rVV10 by our DFT code.", "cubic_cell_side_angstrom": 14.801, "positions_angstrom": {"Ge": [[4.57, 1.25, 0.83], [9.7, 4.14, 6.45], [14.63, 6.01, 9.17], [0.23, 12.75, 11.08], [13.02, 9.5, 9.25], [9.13, 7.81, 5.4], [3.07, 6.99, 0.42], [9.85, 8.52, 1.92], [11.02, 1.05, 7.78], [6.88, 7.43, 9.96], [5.96, 10.87, 10.97], [10.62, 13.06, 0.68], [2.1, 6.26, 12.07], [7.72, 2.88, 9.25], [10.3, 0.98, 14.26], [9.56, 13.51, 9.77], [7.1, 13.32, 1.61], [5.32, 4.67, 2.05], [3.46, 2.25, 4.14], [9.04, 5.14, 2.87]], "Sb": [[1.3, 10.34, 2.58], [1.04, 0.13, 14.15], [3.48, 13.99, 9.84], [2.17, 4.63, 6.69], [2.05, 14.08, 5.96], [3.88, 8.5, 12.51], [9.58, 6.7, 10.26], [0.05, 9.45, 6.07], [4.54, 12.33, 4.28], [13.45, 12.68, 7.46], [8.37, 3.72, 12.99], [7.49, 11.08, 7.68], [8.01, 8.86, 13.54], [13.02, 3.66, 3.44]], "Se": [[8.5, 12.22, 14.77], [12.99, 7.34, 10.28], [11.81, 14.0, 13.64], [3.02, 0.55, 2.54], [12.31, 9.55, 6.96], [14.77, 0.32, 11.84], [6.82, 0.89, 1.48], [3.67, 1.38, 6.33], [8.05, 9.84, 10.38], [7.54, 4.55, 1.13], [14.55, 11.98, 5.19], [7.61, 6.35, 4.31], [11.64, 3.32, 7.72], [10.09, 0.27, 1.8], [5.55, 3.35, 4.02], [7.54, 8.53, 7.04], [1.86, 7.0, 9.78], [10.87, 6.36, 2.05], [4.22, 3.56, 0.28], [4.34, 6.77, 2.51], [11.78, 14.74, 9.69], [9.86, 12.05, 7.69], [2.41, 9.37, 0.49], [2.56, 12.38, 11.64], [5.52, 10.62, 13.28], [8.21, 13.2, 3.75], [10.08, 9.57, 4.09], [7.59, 8.42, 1.28]], "Te": [[5.71, 2.54, 10.77], [0.49, 10.79, 8.92], [11.57, 9.53, 0.23], [6.92, 4.5, 7.41], [14.5, 6.82, 13.18], [6.19, 6.82, 12.62], [10.16, 2.99, 3.95], [13.37, 1.81, 1.39], [10.94, 3.45, 14.3], [8.22, 0.91, 12.72], [11.66, 10.81, 11.06], [3.48, 12.22, 7.59], [14.47, 3.58, 10.11], [13.92, 10.85, 12.63], [12.18, 11.52, 2.04], [14.55, 8.16, 3.4], [11.03, 6.41, 6.39], [4.08, 6.61, 6.66], [9.84, 3.84, 10.57], [4.61, 4.96, 9.05], [8.42, 0.65, 7.97], [11.95, 14.8, 5.54], [4.17, 9.45, 9.78], [2.04, 3.6, 11.54], [10.06, 6.84, 13.09], [0.41, 2.93, 14.29], [14.07, 1.8, 5.3], [3.82, 0.03, 13.51], [3.25, 9.82, 4.58], [6.19, 13.4, 10.47], [1.6, 4.07, 3.91], [0.5, 5.98, 0.9], [4.94, 11.89, 1.53], [0.42, 0.03, 8.12], [7.07, 11.08, 4.63], [14.5, 6.09, 6.58]]}}, "density": {"method": "The volume that VASP's r²SCAN+rVV10 gave after the learned potential's quench.", "known_error": "It was about 4% under the measured density in 32 chalcogenide glasses and films.", "g_per_cm3": 5.1}, "thermal_conductivity": {"method": "Calculated by the harmonic theory of Allen and Feldman, in r²SCAN+rVV10 without spin, by our plane-wave PAW DFT code. That relaxed the cell's atoms again at its volume, to 0.003 eV/Å, and found its force constants by perturbation theory, at 300 eV and Γ. They were interpolated to 4×4×4 wavevectors. The long-ranged forces of the Born charges are left out in this cell, where the filled and empty levels at that k-point, which may be a defect's, lie within 0.5 eV, and the levels there are smeared by 0.05 eV. A mode's diffusivity sums its couplings to the others by the heat flux, and we gave that sum's delta function a Gaussian's standard deviation of 0.33 meV, which is four spacings of the lower half of the modes. The modes have Bose–Einstein statistics, and the structure is frozen at every temperature. Anharmonicity, the long free paths of sound waves, any electrons' heat and a film's interfaces are left out.", "known_error": "It usually reads low, and it failed its check on changes. For about 35 chalcogenide glasses and films at room temperature, it gave a median of about 0.75 of the measured value, and 0.6 to 1.15 for eight in ten. Most bulk selenides read about 0.7, as did Ge₂Sb₂Te₅, the best-measured film, while one laboratory's films and two Te-rich glasses mostly read high. It followed the changes among bulk Ge–Ga–Se glasses, but among like tellurides it did worse than assuming none. Other temperatures are unchecked, and many such glasses soften or crystallise below 600 K.", "at_300_k_w_per_m_k": 0.128, "along_x_y_and_z_at_300_k_w_per_m_k": [0.112, 0.143, 0.13], "by_temperature_w_per_m_k": {"100 K": 0.12, "150 K": 0.125, "200 K": 0.127, "250 K": 0.128, "300 K": 0.128, "400 K": 0.129, "500 K": 0.129, "600 K": 0.129}}, "run_times": ["r²SCAN+rVV10 relaxation, perturbation theory and Allen–Feldman sums in our DFT code (98 atoms): 1,272 s on 16 vCPUs (AMD EPYC)."]}